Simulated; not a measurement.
{"material": "amorphous Si₀.₆Ga₀.₄O₁.₈ on Si", "family": "amorphous insulators on silicon, germanium and other cubic channels", "design": {"channel": "Si", "host": "Si", "guest": "Ga", "share": 0.4, "nitrogen": 0}, "what": "one cell of amorphous Si₀.₆Ga₀.₄O₁.₈", "formula": "Ga16O72Si24", "method": "Quenched from the melt with the learned potential PET-MAD, which also gave the vibrations, and relaxed with its cell in r²SCAN (our DFT code). The gap with vibrations is from one snapshot, so its difference from the gap at rest is noisy. A gap is at Γ. It passes over one filled level for every 20 anions, and up to as many empty ones that are spread over fewer than ten atoms. The optical permittivity is from r²SCAN in VASP.", "check_against_measurements": {"summary": "This method failed its check, against internal photoemission from one group on 12 channels and photoemission from seven groups on silicon. Between channels, a change in the insulator's conduction edge over the channel's valence edge was 0.68 eV off (root mean square), where 0.5 was allowed and predicting no change gives 0.70. A change of insulator was 0.69 eV off for electrons, against 0.64, and 0.87 for holes, against 0.92. Without silica, both were about twice as far off as predicting no change. Against internal photoemission, the conduction edges of insulators other than silica lay 0.5 eV too low on silicon, on average, and 0.5 eV too high on germanium. Barriers for holes were 0.7 eV too high on average, and Al₂O₃'s and HfO₂'s on silicon 0.9 to 2.3 eV too high. Nine of the alloy channels weren't compared, SiGe among them. The channel's gap, which the barrier for electrons subtracts, is unchecked, as are the density, the permittivity and the bonds.", "properties": {}}, "caveats": ["By our own rule, a cell is partly crystallised if its cations' strongest Bragg peak is over half a perfect crystal's. Glassy ones have 0.15 to 0.4 of it, and some lie between.", "The hybrid's gaps of these glasses can miss those of real films by about 2 eV either way. Silica's is 9.9 eV against a measured 8.9 (Afanas'ev and Stesmans, 2000)."], "quench_ps": 13.8, "partly_crystallised": false, "density_g_cm3": 2.872, "optical_permittivity_zz": 2.343, "gap_ev": {"r2scan": 3.704, "hse06": 4.87, "dielectric_dependent_pbe0": 7.482, "dielectric_dependent_pbe0_with_vibrations": 7.251}, "cations": {"Ga": {"anions_around": 4.25, "median_bond_angstrom": 1.85}, "Si": {"anions_around": 3.958, "median_bond_angstrom": 1.623}}, "largest_force_left_ev_angstrom": 0.205, "structure_from_learned_potential": {"lattice_angstrom": [[11.942, 0.0, 0.0], [0.0, 11.942, 0.0], [0.0, 0.0, 11.942]], "sites_fractional": [["O", 0.6775, 0.7721, 0.5771], ["Ga", 0.2268, 0.783, 0.5124], ["Ga", 0.8965, 0.7805, 0.067], ["Ga", 0.0659, 0.4227, 0.3648], ["Si", 0.6915, 0.3239, 0.6358], ["O", 0.2024, 0.4718, 0.4521], ["O", 0.7877, 0.4018, 0.3089], ["O", 0.6519, 0.9431, 0.9854], ["Si", 0.5751, 0.6934, 0.5265], ["O", 0.436, 0.8179, 0.9865], ["O", 0.3971, 0.845, 0.7712], ["Si", 0.4905, 0.4853, 0.636], ["Ga", 0.1455, 0.7678, 0.0364], ["O", 0.0028, 0.3204, 0.7123], ["O", 0.4963, 0.1519, 0.0223], ["O", 0.3837, 0.2979, 0.1529], ["O", 0.2388, 0.8801, 0.0757], ["O", 0.7606, 0.6067, 0.2051], ["O", 0.132, 0.3542, 0.2496], ["Ga", 0.6989, 0.8477, 0.8756], ["Si", 0.156, 0.0051, 0.7008], ["Si", 0.9754, 0.6671, 0.4387], ["Ga", 0.7189, 0.6925, 0.325], ["Ga", 0.8517, 0.0966, 0.4994], ["O", 0.812, 0.0976, 0.0498], ["O", 0.4111, 0.4476, 0.7417], ["Si", 0.7821, 0.6108, 0.8916], ["O", 0.2655, 0.7227, 0.381], ["O", 0.5341, 0.3693, 0.9913], ["Ga", 0.265, 0.6729, 0.7693], ["O", 0.104, 0.9118, 0.6143], ["Si", 0.1986, 0.5313, 0.9394], ["O", 0.0195, 0.8535, 0.991], ["O", 0.2116, 0.5062, 0.8009], ["O", 0.7929, 0.741, 0.9483], ["O", 0.0876, 0.4832, 0.9985], ["Si", 0.749, 0.8785, 0.607], ["O", 0.9823, 0.7822, 0.7891], ["Si", 0.9961, 0.8941, 0.8615], ["O", 0.316, 0.5028, 0.2529], ["Si", 0.4689, 0.2745, 0.0575], ["O", 0.5206, 0.6155, 0.6255], ["Si", 0.8331, 0.095, 0.9188], ["Si", 0.6091, 0.4805, 0.0325], ["O", 0.9114, 0.1913, 0.8641], ["O", 0.6308, 0.2028, 0.6339], ["O", 0.0515, 0.7871, 0.4596], ["O", 0.5897, 0.7528, 0.8382], ["Si", 0.4365, 0.9085, 0.4903], ["Si", 0.831, 0.3303, 0.4157], ["O", 0.9222, 0.4692, 0.1504], ["O", 0.1802, 0.669, 0.9183], ["O", 0.8249, 0.1966, 0.3941], ["O", 0.6695, 0.5439, 0.9275], ["O", 0.439, 0.8761, 0.1941], ["Si", 0.5496, 0.914, 0.2687], ["O", 0.2888, 0.0181, 0.7161], ["O", 0.3181, 0.2945, 0.4023], ["O", 0.7506, 0.3583, 0.5202], ["O", 0.2114, 0.698, 0.6371], ["O", 0.6021, 0.4191, 0.6604], ["O", 0.6318, 0.8112, 0.2916], ["O", 0.6195, 0.0137, 0.208], ["O", 0.9572, 0.3674, 0.4471], ["O", 0.3024, 0.9132, 0.501], ["O", 0.8606, 0.7079, 0.3873], ["O", 0.1102, 0.1219, 0.6558], ["Ga", 0.376, 0.5589, 0.12], ["Si", 0.4595, 0.7642, 0.8643], ["Si", 0.4161, 0.9715, 0.724], ["O", 0.7841, 0.3292, 0.7372], ["O", 0.4172, 0.4493, 0.5265], ["O", 0.7997, 0.6266, 0.7594], ["O", 0.966, 0.6179, 0.5659], ["O", 0.8828, 0.9712, 0.8768], ["O", 0.8884, 0.5502, 0.9494], ["Ga", 0.5768, 0.0653, 0.9285], ["Si", 0.792, 0.4766, 0.1976], ["Si", 0.9983, 0.8924, 0.5306], ["Si", 0.8932, 0.2492, 0.7405], ["O", 0.3923, 0.6492, 0.8445], ["O", 0.7054, 0.4213, 0.1077], ["O", 0.4945, 0.9653, 0.3833], ["O", 0.2471, 0.354, 0.6239], ["O", 0.7333, 0.999, 0.5457], ["O", 0.7103, 0.114, 0.8527], ["O", 0.0545, 0.5858, 0.3566], ["O", 0.4749, 0.7781, 0.4963], ["O", 0.4968, 0.0429, 0.8039], ["O", 0.6287, 0.6211, 0.4286], ["Ga", 0.1367, 0.2546, 0.7129], ["Ga", 0.9164, 0.6902, 0.6868], ["Ga", 0.227, 0.5881, 0.3478], ["Si", 0.3607, 0.8217, 0.1006], ["O", 0.4813, 0.9718, 0.6048], ["O", 0.3097, 0.6959, 0.1261], ["O", 0.8842, 0.8416, 0.5996], ["O", 0.7197, 0.922, 0.735], ["O", 0.2435, 0.2923, 0.8192], ["O", 0.0115, 0.6704, 0.0916], ["Ga", 0.2821, 0.3469, 0.2604], ["Ga", 0.7377, 0.9815, 0.1219], ["O", 0.5249, 0.5596, 0.0996], ["O", 0.101, 0.9694, 0.821], ["Ga", 0.6999, 0.084, 0.6938], ["Si", 0.288, 0.3998, 0.7524], ["Si", 0.3009, 0.3871, 0.4964], ["Si", 0.9771, 0.5402, 0.0504], ["O", 0.8315, 0.8704, 0.1611], ["O", 0.8571, 0.1421, 0.6558], ["O", 0.9611, 0.9995, 0.4639], ["O", 0.3048, 0.4865, 0.0041]]}, "structure_after_r2scan": {"lattice_angstrom": [[11.746, -0.035, 0.271], [-0.035, 12.172, 0.014], [0.271, 0.014, 11.902]], "sites_fractional": [["O", 0.6932, 0.782, 0.5568], ["Ga", 0.196, 0.7584, 0.5071], ["Ga", 0.8363, 0.711, 0.0861], ["Ga", 0.0888, 0.4788, 0.3468], ["Si", 0.7114, 0.3288, 0.6263], ["O", 0.2302, 0.5129, 0.4344], ["O", 0.7862, 0.4112, 0.3139], ["O", 0.6213, 0.9095, 0.9834], ["Si", 0.6067, 0.6843, 0.521], ["O", 0.3541, 0.8096, 0.0015], ["O", 0.4431, 0.9281, 0.842], ["Si", 0.5096, 0.4859, 0.629], ["Ga", 0.0965, 0.7637, 0.0599], ["O", 0.002, 0.336, 0.7563], ["O", 0.4892, 0.1317, 0.0008], ["O", 0.3876, 0.2782, 0.1466], ["O", 0.1897, 0.8231, 0.1546], ["O", 0.7708, 0.6034, 0.189], ["O", 0.1744, 0.422, 0.2312], ["Ga", 0.6553, 0.7885, 0.8912], ["Si", 0.1589, 0.0143, 0.7158], ["Si", 0.9617, 0.6987, 0.4101], ["Ga", 0.7182, 0.7194, 0.2998], ["Ga", 0.8481, 0.1221, 0.5187], ["O", 0.7941, 0.055, 0.037], ["O", 0.4178, 0.485, 0.7365], ["Si", 0.8052, 0.5767, 0.8706], ["O", 0.2743, 0.7278, 0.3796], ["O", 0.5507, 0.3437, 0.9894], ["Ga", 0.1707, 0.7203, 0.7802], ["O", 0.0946, 0.9516, 0.6157], ["Si", 0.21, 0.5496, 0.9429], ["O", 0.9972, 0.8573, 0.0014], ["O", 0.2107, 0.5334, 0.8042], ["O", 0.7693, 0.6924, 0.9448], ["O", 0.1096, 0.4799, 0.0068], ["Si", 0.7538, 0.8669, 0.6364], ["O", 0.0115, 0.7701, 0.8006], ["Si", 0.0023, 0.8879, 0.8702], ["O", 0.3981, 0.492, 0.2487], ["Si", 0.4745, 0.2502, 0.0487], ["O", 0.5853, 0.5953, 0.6224], ["Si", 0.825, 0.0712, 0.9065], ["Si", 0.6323, 0.4537, 0.0088], ["O", 0.889, 0.186, 0.8757], ["O", 0.687, 0.2017, 0.5875], ["O", 0.047, 0.8116, 0.4571], ["O", 0.5195, 0.7247, 0.8688], ["Si", 0.429, 0.8627, 0.5103], ["Si", 0.8555, 0.3524, 0.415], ["O", 0.9292, 0.4529, 0.1483], ["O", 0.1674, 0.6787, 0.9422], ["O", 0.8474, 0.2204, 0.4062], ["O", 0.6978, 0.4929, 0.8918], ["O", 0.4032, 0.8914, 0.1981], ["Si", 0.5183, 0.8983, 0.2716], ["O", 0.2965, 0.0227, 0.7066], ["O", 0.3185, 0.3177, 0.4078], ["O", 0.7853, 0.391, 0.5299], ["O", 0.126, 0.6912, 0.6368], ["O", 0.5881, 0.3817, 0.6501], ["O", 0.5808, 0.7813, 0.2695], ["O", 0.6021, 0.9931, 0.2178], ["O", 0.9848, 0.3939, 0.4172], ["O", 0.2961, 0.8629, 0.5469], ["O", 0.8611, 0.7557, 0.3476], ["O", 0.1178, 0.1373, 0.725], ["Ga", 0.4169, 0.5573, 0.1057], ["Si", 0.4061, 0.7965, 0.8757], ["Si", 0.4259, 0.992, 0.7196], ["O", 0.7786, 0.3225, 0.7427], ["O", 0.4325, 0.4719, 0.5191], ["O", 0.8442, 0.611, 0.7469], ["O", 0.9279, 0.6385, 0.5268], ["O", 0.8981, 0.9695, 0.8486], ["O", 0.9072, 0.5241, 0.9393], ["Ga", 0.559, 0.029, 0.9093], ["Si", 0.7968, 0.4695, 0.1946], ["Si", 0.993, 0.9142, 0.536], ["Si", 0.8951, 0.2509, 0.7543], ["O", 0.3158, 0.7667, 0.7836], ["O", 0.7182, 0.4118, 0.1025], ["O", 0.4712, 0.9299, 0.3987], ["O", 0.2478, 0.3974, 0.621], ["O", 0.736, 0.9947, 0.5988], ["O", 0.7018, 0.0789, 0.8404], ["O", 0.0454, 0.6227, 0.3326], ["O", 0.4824, 0.7405, 0.509], ["O", 0.5122, 0.0923, 0.752], ["O", 0.6584, 0.6272, 0.4107], ["Ga", 0.1374, 0.2748, 0.7592], ["Ga", 0.954, 0.6893, 0.6651], ["Ga", 0.315, 0.6034, 0.3202], ["Si", 0.3252, 0.8054, 0.1363], ["O", 0.486, 0.9304, 0.6153], ["O", 0.3514, 0.6783, 0.1731], ["O", 0.8956, 0.8465, 0.6196], ["O", 0.7143, 0.8501, 0.7643], ["O", 0.2632, 0.3281, 0.82], ["O", 0.9847, 0.6531, 0.0885], ["Ga", 0.3092, 0.3605, 0.2592], ["Ga", 0.7073, 0.9507, 0.1118], ["O", 0.5607, 0.5551, 0.0561], ["O", 0.1244, 0.9454, 0.8306], ["Ga", 0.6609, 0.0946, 0.6898], ["Si", 0.2913, 0.4369, 0.7445], ["Si", 0.3082, 0.4191, 0.4932], ["Si", 0.9858, 0.5219, 0.046], ["O", 0.7787, 0.8265, 0.1551], ["O", 0.8983, 0.1602, 0.6564], ["O", 0.9365, 0.0079, 0.4675], ["O", 0.33, 0.5218, 0.9891]]}, "run_times": ["r²SCAN and HSE06 on the channel's crystal in our DFT code (8 atoms): 26 s on 16 vCPUs (Intel Xeon).", "melt, quench and vibrations of the glass with PET-MAD, 6 runs (112 atoms): 2,393 to 4,398 s each on 4 vCPUs (AMD EPYC).", "r²SCAN relaxation of the glass in our DFT code, 6 runs (112 atoms): 117 to 2,294 s each on 16 vCPUs (AMD EPYC, Intel Xeon).", "levels of the glass in our DFT code, once with HSE06 and twice with dielectric-dependent PBE0, 6 runs (112 atoms): 257 to 358 s each on 16 vCPUs (AMD EPYC).", "melt and quench of the insulator on the channel with PET-MAD, 10 runs (230 atoms): 650 to 1,259 s each on 16 vCPUs (AMD EPYC, Intel Xeon).", "r²SCAN relaxation of the stack in our DFT code, 10 runs (230 atoms): 175 to 527 s each on 16 vCPUs (AMD EPYC, Intel Xeon)."]}